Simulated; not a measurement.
{"formula": "Mg3Cd", "space_group": "P6_3/mmc", "property": "sound speeds, the Debye temperature, and rough estimates of the thermal conductivity", "method": {"name": "Christoffel's equation for sound, starting from the crystal as relaxed in revPBE+D3", "program": "dft", "run_in": "revPBE+D3", "by_quantity": ["Debye temperature, longitudinal speed of sound, transverse speed of sound: revPBE+D3, from the elastic constants"], "in_general": "The elastic constants, from strained cells in the ground state's own method, give the speeds and the Debye temperature. Cahill's model gives the conductivity of a glass, and Slack's formula a rough one for the crystal, with no scattering calculated and the anharmonicity guessed from Poisson's ratio. In our test on 51 measured crystals, with r²SCAN's elastic constants, Slack's was typically off by a factor of 2.6, either way. The ground state's own program gives the stresses. Our own scripts fit the elastic constants to them, and apply the published formulas."}, "values": {"longitudinal_sound_speed_of_a_polycrystal_in_km/s": 4.74, "shear_sound_speed_of_a_polycrystal_in_km/s": 2.73, "Debye_mean_of_the_sound_speeds_in_km/s": 3.02, "highest_sound_speed_in_any_direction_in_km/s": 4.96, "lowest_sound_speed_in_any_direction_in_km/s": 2.46, "acoustic_impedance_of_a_polycrystal_in_MRayl": 18.1, "Debye_temperature_from_the_elastic_constants_in_K": 331, "least_lattice_thermal_conductivity_at_300_K_by_Cahill's_model_in_W/(m_K)": 0.71, "lattice_thermal_conductivity_at_300_K_by_Slack's_formula_in_W/(m_K)": null}, "structure": {"cell": {"a": 6.164, "c": 4.904}, "sites": [["Mg", "6h", 0.8323, 0.6646, 0.25], ["Cd", "2c", "1/3", "2/3", 0.25]], "relaxed_in": "revPBE+D3", "starting_structure": "a calculated one from the Materials Project"}, "notes_on_the_results": {"notes": ["Sound, from the elastic constants by the DFT code's revPBE+D3: in a polycrystal 4.74 km/s lengthwise and 2.73 in shear, from a bulk modulus of 48.0 GPa, a shear modulus of 28.4 GPa and a density of 3.82 g/cm³. Its acoustic impedance is 18.1 MRayl.", "The three waves' speeds in km/s are 4.61, 2.92 and 2.46 along a; 4.96, 2.92 and 2.92 along c. Over all directions they range from 2.46 to 4.96.", "Debye temperature: 331 K, from a mean speed of 3.02 km/s, which is over the single crystal's directions and weights the slowest waves most.", "Cahill's model gives 0.71 W/(m K) at 300 K for the conductivity that its lattice would have as a glass, which is roughly the least that it could have.", "In revPBE+D3 it is a metal, whose electrons carry and scatter heat, so Slack's estimate is left out."]}, "run_times": {"this_calculation": ["revPBE+D3 relaxation in a fixed cell for the elastic constants, 4 runs (8 atoms, 1,694 k-points): from 8 s (3 steps) to 31 s (4 steps) on 16 vCPUs, summing to 68 s."]}}